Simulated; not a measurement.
{"series": "Selective deposition: Rh(acac)₃ [tris(acetylacetonato)rhodium] on each surface", "what_changes": "the surface", "about": "These values are gathered from the members' own records, and the series may have further members that aren't given here. A pair of members is compared in the methods that have both. The methods disagree on it if two put it in opposite orders, each by more than any stated margin, and it's otherwise too close to tell if one is within that margin. Signs are counted likewise. A percentage is null where the mean size is within the margin. Agreement between methods doesn't show that they're right.", "quantities": [{"quantity": "the whole molecule's adsorption energy, in eV", "methods_and_checks": ["Plane-wave PAW DFT on slabs in the DFT code. Learned potentials proposed the structures, r²SCAN+rVV10 converged them, and any other method is a single point on those. Energies have no zero-point terms. The fastest of the searched reactions is taken for each member, by transition-state theory at 250 °C and 10 Pa, so its sort can change along the series. No rate can exceed the gas's collisions with a site. A star marks what is bound to the surface, and an amorphous face is one small patch, whose sites may not be typical. A product can fall back until its by-product leaves, or until a further step uses it up, which is assumed to take a second. An H atom that splits off an arriving molecule on a metal is assumed not to return. This method's transition states missed our check against measurements: r²SCAN+rVV10 put 18 of 19, mostly of small molecules on silicon and metals, lower against the gas than experiments do, and was off by 0.38 eV on average (76% of their mean size, or 3.7 decades in a rate at 250 °C), and rev-vdW-DF2 by 0.30 eV (59%). A second check judged r²SCAN+rVV10's mean errors by pass marks that we fixed beforehand. Its measurements are mostly of small molecules, and its desorptions mostly of weakly bound ones, near 200 K. The 55 free-energy barriers to desorption from metals were 22% off, mostly too high, which passes, but is no better than guessing one value for all (rev-vdW-DF2 was 30% off, mostly too low, and misses). Without Au and Ag r²SCAN+rVV10's error is 32%, which would miss. The 31 on bare oxides and graphite were 18% off, which passes (rev-vdW-DF2 was 29% off, and misses). The 20 prefactors of desorption were 1.5 decades off, mostly too high, which only just passes, but is no better than guessing one value for all. The 16 free-energy barriers to a first reaction on metals were 26% off, mostly too low, which misses (rev-vdW-DF2 was 26% off, mostly too low, and misses). The 14 free-energy barriers to a layer's decomposition on metals were 51% off, mostly too high, which misses, and is no better than guessing one value for all (rev-vdW-DF2 was 50% off, and misses). The worst was four times too high, in a perfect layer that left its fragments no free site, and 3 more layers gave no value. The 10 chances that a precursor reacts at a collision were 4.2 decades off, too high in 8, which misses, and is no better than guessing one value for all (rev-vdW-DF2 was 4.0 decades off, too high in 8, and misses). About half of those references are our estimates from the dose that saturates a face, whereas the calculation is for its best site. The 12 chances that H₂ or CH₄ reacts at a collision with a metal were 1.6 decades off, too high in 12, which passes (rev-vdW-DF2 was 1.0 decades off, too high in 10, and passes). The 43 full layers' densities were 27% off, which misses. On metals the outcome was right for 42 of 43 molecules that react on heating, and 18 of 27 that leave whole, which misses. Another 5 of its slowest cases hadn't ended. No rate was checked for a precursor of Mo, Ru or Hf, on a native oxide, or for any precursor on a layer. These are calculated steps on ideal slabs, and no forecast of whether or where a film grows, even where the methods agree. A rule that we built on such steps called 22 of 50 published cases of selective deposition rightly (44%), where always saying “no selectivity” gets 25."], "members": [{"member": "amorphous Si₃N₄ with 4.3 NH₂ and 4.3 NH per nm²", "note": "Its cell is the wider one.", "r²SCAN+rVV10": -1.1, "rev-vdW-DF2": -0.93, "optB88-vdW": -1.24, "HSE06-D3(BJ)": -1.22, "ωB97M-V": -1.19}, {"member": "bare Cu(111)", "note": "Its cell is the wider one. The lowest pose, at -1.90 eV in r²SCAN+rVV10, has one of the molecule's own bonds open. It isn't taken as the bound molecule, as a reaction's path opens such a bond on its way. That can be easy, and a molecule that settles in that pose is held more firmly, and may face higher barriers, than is given.", "r²SCAN+rVV10": -0.95, "rev-vdW-DF2": -0.49, "optB88-vdW": -0.8}, {"member": "bare TiN(100)", "note": "Its cell is the wider one. The bound molecule comes within 2.3 Å of its periodic image, so its energy includes that contact. The bound molecule has a bond far longer than in the gas (Rh–O, by 117%), so it's only loosely called whole. Its binding, and the barriers that count from it, are those of a molecule that has already opened or partly come apart.", "r²SCAN+rVV10": -4.48, "rev-vdW-DF2": -3.64, "optB88-vdW": -4.28}]}, {"quantity": "the energy of the fastest reaction's top, from the reactants, in eV"}, {"quantity": "the fastest reaction's barrier from the bound molecule, in eV", "methods_and_checks": ["Plane-wave PAW DFT on slabs in the DFT code. Learned potentials proposed the structures, r²SCAN+rVV10 converged them, and any other method is a single point on those. Energies have no zero-point terms. The fastest of the searched reactions is taken for each member, by transition-state theory at 250 °C and 10 Pa, so its sort can change along the series. No rate can exceed the gas's collisions with a site. A star marks what is bound to the surface, and an amorphous face is one small patch, whose sites may not be typical. A product can fall back until its by-product leaves, or until a further step uses it up, which is assumed to take a second. An H atom that splits off an arriving molecule on a metal is assumed not to return. This method's transition states missed our check against measurements: r²SCAN+rVV10 put 18 of 19, mostly of small molecules on silicon and metals, lower against the gas than experiments do, and was off by 0.38 eV on average (76% of their mean size, or 3.7 decades in a rate at 250 °C), and rev-vdW-DF2 by 0.30 eV (59%). A second check judged r²SCAN+rVV10's mean errors by pass marks that we fixed beforehand. Its measurements are mostly of small molecules, and its desorptions mostly of weakly bound ones, near 200 K. The 55 free-energy barriers to desorption from metals were 22% off, mostly too high, which passes, but is no better than guessing one value for all (rev-vdW-DF2 was 30% off, mostly too low, and misses). Without Au and Ag r²SCAN+rVV10's error is 32%, which would miss. The 31 on bare oxides and graphite were 18% off, which passes (rev-vdW-DF2 was 29% off, and misses). The 20 prefactors of desorption were 1.5 decades off, mostly too high, which only just passes, but is no better than guessing one value for all. The 16 free-energy barriers to a first reaction on metals were 26% off, mostly too low, which misses (rev-vdW-DF2 was 26% off, mostly too low, and misses). The 14 free-energy barriers to a layer's decomposition on metals were 51% off, mostly too high, which misses, and is no better than guessing one value for all (rev-vdW-DF2 was 50% off, and misses). The worst was four times too high, in a perfect layer that left its fragments no free site, and 3 more layers gave no value. The 10 chances that a precursor reacts at a collision were 4.2 decades off, too high in 8, which misses, and is no better than guessing one value for all (rev-vdW-DF2 was 4.0 decades off, too high in 8, and misses). About half of those references are our estimates from the dose that saturates a face, whereas the calculation is for its best site. The 12 chances that H₂ or CH₄ reacts at a collision with a metal were 1.6 decades off, too high in 12, which passes (rev-vdW-DF2 was 1.0 decades off, too high in 10, and passes). The 43 full layers' densities were 27% off, which misses. On metals the outcome was right for 42 of 43 molecules that react on heating, and 18 of 27 that leave whole, which misses. Another 5 of its slowest cases hadn't ended. No rate was checked for a precursor of Mo, Ru or Hf, on a native oxide, or for any precursor on a layer. These are calculated steps on ideal slabs, and no forecast of whether or where a film grows, even where the methods agree. A rule that we built on such steps called 22 of 50 published cases of selective deposition rightly (44%), where always saying “no selectivity” gets 25."], "members": [{"member": "amorphous Si₃N₄ with 4.3 NH₂ and 4.3 NH per nm²", "note": "N–H* + Rh(acac)₃ → N–Rh(acac)₂* + Hacac. In r²SCAN+rVV10 its products lie 0.66 eV above that top, which can matter more to its rate. Its cell is the wider one.", "r²SCAN+rVV10": 1.66, "rev-vdW-DF2": 1.58, "optB88-vdW": 1.53, "HSE06-D3(BJ)": 1.7, "ωB97M-V": 1.64}, {"member": "bare Cu(111)", "note": "Rh(acac)₃ → C₁₅H₂₀O₆Rh* + H*, by C–H scission. Its cell is the wider one. The lowest pose, at -1.90 eV in r²SCAN+rVV10, has one of the molecule's own bonds open. It isn't taken as the bound molecule, as a reaction's path opens such a bond on its way. That can be easy, and a molecule that settles in that pose is held more firmly, and may face higher barriers, than is given.", "r²SCAN+rVV10": 0.63, "rev-vdW-DF2": 0.88, "optB88-vdW": 1.02}, {"member": "bare TiN(100)", "note": "Rh(acac)₃ → Rh(acac)₂* + acac*. One of its bonds parts where no saddle was located, so its saddle is that of another stage. Its cell is the wider one. The bound molecule comes within 2.3 Å of its periodic image, so its energy includes that contact. The bound molecule has a bond far longer than in the gas (Rh–O, by 117%), so it's only loosely called whole. Its binding, and the barriers that count from it, are those of a molecule that has already opened or partly come apart.", "rev-vdW-DF2": 0.57, "optB88-vdW": 0.72}]}, {"quantity": "the fastest reaction's effective free-energy barrier G at 250 °C and 10 Pa, in eV, such that its rate for a site is (kT/h) exp(−G/kT)"}]}